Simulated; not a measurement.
{"formula": "C", "space_group": "Fd-3m", "property": "the optical frequencies, with the atoms that move in each", "method": {"name": "lattice dynamics at Γ, starting from the crystal as relaxed in vdW-DF3-opt2", "program": "VASP 6.6.1", "run_in": "vdW-DF3-opt2", "as_run": ["VASP calculated the vibrations at Γ from displacements in vdW-DF3-opt2, for the relaxed crystal."], "in_general": "The harmonic frequencies at the zone centre of the primitive cell are calculated in the ground state's own method and magnetic order, for a metal or an insulator. They leave out the longitudinal shift, anharmonicity and the rest of the zone, so they can't show that a crystal is stable. Against 15 or more crystals' measurements, r²SCAN's and HSE06's highest frequency was typically 2 or 3% off, more if soft. Our DFT code gives the force constants, or VASP the forces on displaced atoms, from which our own scripts take them. The scripts impose the crystal's symmetry and the acoustic sum rule, and find the modes."}, "notes": ["VASP calculated the vibrations at Γ from displacements in vdW-DF3-opt2, for the relaxed crystal."], "values": {"lowest_optical_vibration_at_Γ_in_cm⁻¹": 1298, "highest_vibration_at_Γ_without_the_longitudinal_shift_in_cm⁻¹": 1298}, "structure": {"origin_choice": 2, "cell": {"a": 3.563}, "sites": [["C", "8a", 0.125, 0.125, 0.125]], "relaxed_in": "vdW-DF3-opt2", "starting_structure": "a measured one from the Crystallography Open Database"}, "notes_on_the_results": {"notes": ["Optical vibrations at Γ in cm⁻¹: 1298 (×3).", "The root mean square of all the frequencies at Γ, with the three acoustic ones as zero, is 918 cm⁻¹."]}, "run_times": {"this_calculation": ["VASP, vdW-DF3-opt2 forces in one displaced cell for Γ phonons (2 atoms, 9×9×9 k-mesh): 10 s on 16 vCPUs (Intel Xeon)."]}}